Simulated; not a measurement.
{"formula": "K2USnSe4", "space_group": "P2/m", "property": "band gap", "method": {"name": "HSE06, without phonons or spin–orbit coupling", "program": "dft", "known_error": "We have no test on such magnets, and in our tests on four magnetic dioxides of actinides HSE06 missed the measured gap by 0.3 eV on average."}, "notes": ["Whether the gap is direct is judged in the zone of the magnetic cell, which is twice as large as the crystal's primitive cell and folds its bands.", "HSE06 with spin–orbit coupling isn't set up here for magnets.", "Spin–orbit coupling, which is left out, splits a partly filled f shell, and may change this gap markedly.", "The remaining notes are on the crystal's structure and ground state.", "A partly filled 5f shell has several states in r²SCAN, and a calculation can end in one that is up to 0.1 eV per atom above the lowest, with another gap and another ranking of the magnetic orders.", "The ground state's moments on uranium are the spins alone, without the orbital moments that spin–orbit coupling brings. The real moments on uranium, and their order, may be quite different, or they may vanish.", "r²SCAN puts the filled 5f levels of uranium too high and the empty ones too low, so the real gap may be much wider than r²SCAN's.", "r²SCAN+rVV10 can choose the wrong magnetic order, or give one to a crystal that really has none."], "values": {"band_gap_eV": 1.61, "gap_type": "indirect", "least_direct_gap_eV": 1.72, "band_gap_with_spin_orbit_eV": null}, "structure": {"cell": {"a": 7.511, "b": 4.288, "c": 7.8, "beta": 107.84}, "sites": [["K", "1a", 0, 0, 0], ["K", "1e", 0.5, 0.5, 0], ["U", "1f", 0, 0.5, 0.5], ["Sn", "1g", 0.5, 0, 0.5], ["Se", "2m", 0.2252, 0, 0.7076], ["Se", "2n", 0.2445, 0.5, 0.2916]], "relaxed_in": "r²SCAN+rVV10", "starting_structure": "a calculated one from the Alexandria database"}, "ground_state": {"method": "r²SCAN+rVV10", "program": "dft", "energy_above_hull_meV_per_atom": 6, "band_gap_eV": 0.67, "band_gap_with_spin_orbit_eV": 0.48, "magnetic_order": "antiferromagnetic"}, "run_times": {"this_property": ["HSE06 single point with band energies, 2 runs (16 atoms, 18 k-points, bands at 6 k-points, spin-polarised): 14 to 61 min each on 16 vCPUs (Intel Xeon).", "PBEsol+U single point, 2 runs (16 atoms, 6 k-points, spin-polarised): 15 s to 5.9 min each on 4 vCPUs (Intel Xeon).", "PBEsol+U search for the lowest filling of the orbitals (16 atoms, 6 k-points, spin-polarised, light settings): 9.3 min on 4 vCPUs (Intel Xeon).", "Together these used 21 vCPU-hours."]}}